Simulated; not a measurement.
{"formula": "RbEuMnO3", "space_group": "Cmcm", "property": "Bader charges", "method": {"name": "r²SCAN+U (U = 1.7 eV on Mn), with Bader's analysis of the density", "program": "our DFT code", "known_error": "In our tests on over 100 crystals, our DFT code's and VASP's mean charges of an element differed by 0.01 e in the median, and by about 0.3 e at most, in perchlorates, where our DFT code's match a calculation with all the electrons."}, "notes": ["Sites are numbered by element in the order of the structure's list, and are given only where an element's atoms differ by 0.05 e or more.", "A Bader charge is not an oxidation state: in a salt it's usually smaller, and in an alloy it also counts how the atoms share the space.", "Our own script averages the atoms' charges, and gives any maximum of the density on a bond between two like atoms of a non-metal or metalloid to those atoms.", "The remaining notes are on the crystal's structure and ground state.", "r²SCAN puts Eu's filled 4f levels too high, which narrows the gap of a compound of divalent Eu or closes it, and its volume can be 5% too small. It also binds trivalent Eu too weakly, by about 0.6 eV for each Eu atom beyond its usual error, in our test against measurement.", "Beside the open 4f shell of trivalent Ce, Eu or Yb, the gap in r²SCAN+U usually opens at the 4f levels, and was 4 to 8 times too narrow in our tests on five oxides.", "r²SCAN+U can choose the wrong magnetic order, or give one to a crystal that really has none."], "caution": "The crystal's structure or ground state is in some doubt; see the notes after the results.", "structure": {"cell": {"a": 3.639, "b": 12.653, "c": 9.644}, "sites": [["Rb", "4c", 0, 0.2759, 0.25], ["Eu", "4a", 0, 0, 0], ["Mn", "4c", 0, 0.5488, 0.25], ["O", "4c", 0, 0.9665, 0.25], ["O", "8f", 0, 0.3931, 0.5634]], "relaxed_in": "r²SCAN+U (U = 1.7 eV on Mn)", "starting_structure": "a calculated one from the Open Quantum Materials Database"}, "values": {"mean_charges_e": {"Rb": 0.84, "Eu": 1.92, "Mn": 1.38, "O": -1.38}, "charges_of_unlike_sites_e": {"O1": -1.42, "O2": -1.36}, "mean_basin_volumes_Å3": {"Rb": 27.8, "Eu": 16.4, "Mn": 11.6, "O": 18.4}}, "ground_state": {"method": "r²SCAN+U", "program": "our DFT code", "energy_above_hull_meV_per_atom": 95, "magnetic_order": "antiferromagnetic"}, "notes_on_the_results": {"notes": ["The remaining notes are on the crystal's structure and ground state.", "Its Eu has a moment of about 6 μB, which marks it as trivalent, or nearly so. The real trivalent ion has no moment in its ground state, since its orbital moment, which is left out here, cancels its spin. r²SCAN+U also puts its one empty majority-spin 4f level at or just above the Fermi level, which closes any real gap or makes it far too narrow.", "In its magnetic order, a distortion strains the crystal by up to 0.3% and shifts atoms by up to 0.02 Å, which is averaged out in the structure that is given."]}, "run_times": {"this_property": ["Our DFT code, r²SCAN+U single point with Bader charges (24 atoms, 90 k-points, spin-polarised): 2.2 min on 16 vCPUs (Intel Xeon)."]}}